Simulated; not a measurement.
{"formula": "CsMnBr3", "space_group": "P6_3/mmc", "property": "relaxed structure and ground state", "method": {"name": "r²SCAN+D4", "program": "dft", "in_general": "The crystal is relaxed with density functional theory in a plane-wave PAW code, using r²SCAN+D4, with spin. That is r²SCAN, a meta-GGA functional, with the D4 correction for dispersion forces. DFT starts from a learned potential's guess (PET-MAD or PET-OMat) where that lies near the starting structure, and from the starting structure too where the guess goes far. A few collinear magnetic orders are tried wherever a moment survives, and the relaxation keeps the starting symmetry unless such an order lowers it. All this is at 0 K, for perfectly ordered crystals, without zero-point energy, spin–orbit coupling or a Hubbard U. D4 adds an attraction between pairs of atoms, whose strength goes by their elements, their numbers of neighbours and their estimated charges, and a term for triples. For many elements the pairs' strength can change abruptly with the number of neighbours, which put steps of up to 40 meV per atom in the energies of their measured crystals as we scaled the cells. Such steps turned up with Be, Na, Mg, K, Ca, Cr, Mn, Fe, Co, Ni, Rb, Sr, Tc, Ru, Pd, In, Sn, Cs, Ba, Eu, Re, Os, Tl and Pb, though seldom with some of them. Smaller ones, of up to about 7 meV per atom, also turned up with some of the other elements, most often Mo and W."}, "notes": ["The dispersion term of r²SCAN+D4 can change abruptly with an atom's number of neighbours. As we scaled measured crystals' cells, this put steps of up to 36 meV per atom in the energies of some with Mn, and of up to 5 meV per atom in the energies of some with Cs. We didn't check this crystal or its elements' references for such a step. One could make its cell and energy wrong."], "structure": {"cell": {"a": 7.623, "c": 6.43}, "sites": [["Cs", "2c", "1/3", "2/3", 0.25], ["Mn", "2a", 0, 0, 0], ["Br", "6h", 0.8376, 0.6752, 0.25]], "relaxed_in": "r²SCAN+D4", "starting_structure": "a measured one from the Crystallography Open Database", "before_relaxation": {"space_group": "P6_3/mmc", "cell": {"a": 7.618, "c": 6.519}, "sites": [["Cs", "2c", "1/3", "2/3", 0.25], ["Mn", "2a", 0, 0, 0], ["Br", "6h", 0.847, 0.694, 0.25]]}}, "values": {"volume_Å3_per_atom": 32.36, "density_g_per_cm3": 4.39, "formation_energy_eV_per_atom": -1.623, "band_gap_eV": 3.28, "least_direct_gap_eV": 3.29, "magnetic_order": "antiferromagnetic", "net_spin_moment_μB_per_formula_unit": 0.0, "largest_atomic_spin_moment_μB": 4.47}, "measured": ["Measured at an unlisted temperature: a = 7.618 Å and c = 6.519 Å (Seifert and Dau, Zeitschrift für anorganische und allgemeine Chemie 391, 302, 1972; COD 1532232). The relaxed volume is 1.2% smaller. In the measured cell, the relaxed fractional coordinates put every atom within 0.13 Å of its measured place."], "notes_on_the_results": {"notes": ["Relaxed CsMnBr₃: space group P6_3/mmc, 10 atoms in the primitive cell, 32.36 Å³ per atom, 4.39 g/cm³", "Neighbours: Cs has 12 Br (6 at 3.81 and 6 at 3.93 Å) [CsBr₁₂ anticuboctahedron]. Mn has 6 Br at 2.68 Å [MnBr₆ octahedron]. Br has 2 Mn at 2.68 Å (74° apart) and 4 Cs (2 at 3.81 and 2 at 3.93 Å). The shortest Mn–Mn distance is 3.22 Å.", "Formation energy: −1.623 eV per atom, from bcc Cs (space group Im-3m), antiferromagnetic δ-Mn (space group Im-3m, not its usual form) and solid Br₂ (space group Cmce).", "Magnetism: antiferromagnetic, with no net moment. Spins are opposed in all of the Mn–Mn pairs at 3.22 Å. The spins form alternating (102) layers, 2.9 Å apart. The moments within atomic spheres, whose radii are about 0.4 of each atom's shortest bond and so grow with it, are Mn ±4.47 μB.", "This is the lowest state found from six collinear starts. On the structure relaxed from parallel spins, rougher runs with fewer k-points give the states these energies in meV per Mn, by the share of Mn–Mn pairs that are opposed: this order (all at 3.24 Å and 2/3 at 7.62 Å), −34; all at 3.24 Å and none at 7.62 Å, −34; half at 3.24 Å and 2/3 at 7.62 Å, −18.6; half at 3.24 Å and none at 7.62 Å, −17.5; parallel, 0. With each relaxed and with the full k-points, this state lies 35 meV per Mn below parallel spins. The list leaves out further states, from −1.8 up.", "Band gap (r²SCAN+D4): 3.28 eV, indirect. The least direct gap is 3.29 eV. That is in the zone of the magnetic cell, which is twice as large as the crystal's primitive cell and folds its bands."]}, "run_times": {"this_calculation": ["r²SCAN+D4 single point, 10 runs (spin-polarised): from 6 s (10 atoms, 3×3×3 k-mesh, light settings) to 18 s (10 atoms, 150 k-points) on 4 vCPUs, summing to 1.8 min.", "r²SCAN+D4 single point, 2 runs (20 atoms, spin-polarised): 11 s (32 k-points, light settings) and 14 s (72 k-points) on 16 vCPUs (AMD EPYC).", "r²SCAN+D4 relaxation (10 atoms, 36 k-points, spin-polarised, 5 steps): 38 s on 4 vCPUs (AMD EPYC).", "r²SCAN+D4 relaxation (20 atoms, 18 k-points, spin-polarised, 4 steps): 53 s on 16 vCPUs (AMD EPYC).", "r²SCAN+D4 single point with band energies, 3 runs (20 atoms, 72 k-points, spin-polarised): from 15 s (bands at 7 k-points) to 25 s (bands at 37 k-points) on 16 vCPUs (AMD EPYC), summing to 58 s.", "Together these used 46 vCPU-minutes."]}}